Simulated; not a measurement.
{"formula": "Na2Pb2InBr7", "space_group": "Imm2", "property": "spin–orbit splittings at the band edges", "method": {"name": "r²SCAN with spin–orbit coupling", "program": "dft", "known_error": "In our tests on 11 semiconductors with no atom heavier than tellurium, r²SCAN's split-off energies were typically 5% under the measured ones (in Carrier and Wei, arXiv:cond-mat/0403409), while its gaps are usually too narrow, and its spin splittings have had only one test against measurement (Sakano et al., arXiv:1205.3005)."}, "notes": ["The bands, and so the gap, were made self-consistent with spin–orbit coupling, with no atom moved.", "Coordinates of k are in the reciprocal axes of the conventional cell.", "The remaining notes are on the crystal's structure and ground state.", "Without spin–orbit coupling, the gap in r²SCAN+rVV10 of a halide of Tl or Pb is typically about 10% too narrow.", "With spin–orbit coupling a gap in r²SCAN+rVV10 is usually too narrow, so it needn't be nearer the real one than the gap without."], "structure": {"cell": {"a": 5.961, "b": 23.471, "c": 5.935}, "sites": [["Na", "4d", 0, 0.2479, 0], ["Pb", "4d", 0, 0.3751, 0.4898], ["In", "2a", 0, 0, 0.312], ["Br", "2b", 0, 0.5, 0.5661], ["Br", "4d", 0, 0.1167, 0.0061], ["Br", "4d", 0, 0.2475, 0.4999], ["Br", "4d", 0, 0.3732, 0.9922]], "relaxed_in": "r²SCAN+rVV10", "starting_structure": "a calculated one from the Alexandria database"}, "values": {"r²SCAN_gap_without_the_coupling_eV": 2.41, "r²SCAN_gap_with_the_coupling_eV": 1.46, "valence_top_at": "near k = (0.49, 0.49, 0.5)", "conduction_bottom_at": "zone-boundary point k = (0.5, 0.5, 0.5)", "valence_spin_splitting_meV": 11, "valence_spin_splitting_coefficient_α_eV_Å": 0.38, "conduction_spin_splitting_meV": 24}, "ground_state": {"method": "r²SCAN+rVV10", "program": "dft", "energy_above_hull_meV_per_atom": 73, "magnetic_order": "none"}, "notes_on_the_results": {"notes": ["Without the coupling, neither edge is a threefold level that lies clear of the other bands, so no split-off energy is given.", "Spins at the valence edge: the band's two branches lie 11 meV apart. The edge lies 0.131 Å⁻¹ from the zone-boundary point k = (0.5, 0, 0.5), where time reversal makes them meet, and 4.9 meV higher than the band there. Near that point they part by 2αk, with a linear coefficient α of 0.38 eV Å along [1 0 0] and next to nothing across it. The edge was found in a direction in which α is under 0.05 eV Å. The spins keep mostly to one axis, along [0 1 0]. Their component along it makes up 100% of their squared length, with each direction of k weighted by its splitting squared. Rashba's pattern makes up 49% of the spins' squared length, with the same weights.", "Spins at the conduction edge: the band's two branches lie 24 meV apart, with their spins along [0 0 1]. The edge is a valley away from the k-points at which time reversal makes them meet, so it has no linear coefficient. Of such points the band comes nearest to the edge at the zone-boundary point k = (0.5, 0, 0.5), 13 meV higher, near which its branches part by 2αk, with α of 0.54 eV Å roughly along [1 0 0], 0.14 along [0 1 0], and next to nothing at right angles to both."]}, "run_times": {"this_property": ["r²SCAN single point, 2 runs (12 atoms): 15 s (25 k-points) and 33 s (100 k-points) on 4 vCPUs (Intel Xeon).", "r²SCAN single point with band energies (12 atoms, 25 k-points, bands at 60 k-points): 17 s on 16 vCPUs (Intel Xeon).", "r²SCAN single point with band energies, 2 runs (12 atoms, 25 k-points): 39 s (bands at 28 k-points) and 42 s (bands at 30 k-points) on 4 vCPUs (Intel Xeon).", "r²SCAN+SOC single point with band energies (12 atoms, 25 k-points, with a search for the band edges over many further k-points): 78 s on 16 vCPUs (Intel Xeon).", "Together these used 34 vCPU-minutes."]}}